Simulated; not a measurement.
{"formula": "Ti3VRh12", "space_group": "P4/mmm", "property": "Bader charges", "method": {"name": "r²SCAN, with Bader's analysis of the density", "program": "our DFT code", "known_error": "In our tests on over 100 crystals, our DFT code's and VASP's mean charges of an element differed by 0.01 e in the median, and by about 0.3 e at most, in perchlorates, where our DFT code's match a calculation with all the electrons."}, "notes": ["Sites are numbered by element in the order of the structure's list, and are given only where an element's atoms differ by 0.05 e or more.", "A Bader charge is not an oxidation state: in a salt it's usually smaller, and in an alloy it also counts how the atoms share the space.", "Our own script averages the atoms' charges, and gives any maximum of the density on a bond between two like atoms of a non-metal or metalloid to those atoms.", "Electrons between the atoms, as in an electride, count as an atom's unless the density has a maximum there."], "values": {"mean_charges_e": {"Ti": 1.56, "V": 1.3, "Rh": -0.5}, "charges_of_unlike_sites_e": {"Rh1": -0.53, "Rh2": -0.4, "Rh3": -0.53, "Rh4": -0.52, "Rh5": -0.47}, "mean_basin_volumes_Å3": {"Ti": 8.9, "V": 9.1, "Rh": 15.4}}, "structure": {"cell": {"a": 3.808, "c": 15.24}, "sites": [["Ti", "1a", 0, 0, 0], ["Ti", "2g", 0, 0, 0.2497], ["V", "1b", 0, 0, 0.5], ["Rh", "1c", 0.5, 0.5, 0], ["Rh", "1d", 0.5, 0.5, 0.5], ["Rh", "2h", 0.5, 0.5, 0.2519], ["Rh", "4i", 0, 0.5, 0.126], ["Rh", "4i", 0, 0.5, 0.3789]], "relaxed_in": "r²SCAN", "starting_structure": "a calculated one from the Alexandria database"}, "ground_state": {"method": "r²SCAN", "program": "our DFT code", "energy_above_hull_meV_per_atom": 0, "magnetic_order": "none"}, "run_times": {"this_property": ["Our DFT code, r²SCAN single point with Bader charges (16 atoms, 972 k-points): 37 s on 16 vCPUs (Intel Xeon)."]}}